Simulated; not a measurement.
{"formula": "CsMn2SnCl8", "space_group": "P-3", "property": "magnetic ground state among collinear orders", "method": {"name": "r²SCAN+U+rVV10 (U = 1.7 eV on Mn)", "program": "dft", "known_error": "On oxides and halides with a U in our tests, it told rightly whether a magnet has a net moment or is an antiferromagnet in 158 of 184, missed measured ordered moments by 0.3 μB on average, and gave an order to 10 of 11 that really have none. Its competing phases and elements may have used any of our builds. Put on one zero, their energies agreed within 0.13 meV per atom in nine of ten, but about one magnetic run in fifty ended in another state."}, "notes": ["The moments are spins alone, and a site's is that within a sphere whose radius is about 0.4 of its atom's shortest bond.", "A label such as Cl1 counts that element's sites, in the structure's order.", "The values with spin–orbit coupling rest on a further run, with no atom moved and the spins started along c. All the others leave it out.", "In our tests on five chlorides and bromides, the gap in r²SCAN with a U was up to 1.5 eV too narrow."], "caution": "Some of these results are doubtful; see the notes after them.", "values": {"magnetic_order": "ferromagnetic", "kind_of_order_is_decided_in_this_method": false, "net_moment_μB_per_formula_unit": 9.0, "magnetisation_T": 0.31, "site_moments_μB": {"Mn": 4.23, "Sn": -0.23, "Cl1": 0.04, "Cl2": -0.05}, "with_spin_orbit": {"sizes_of_spin_moments_μB": {"Mn": 4.23, "Sn": 0.23}, "net_spin_moment_μB_per_formula_unit": 9.0}, "without_it_on_the_same_k_points": {"sizes_of_spin_moments_μB": {"Mn": 4.23, "Sn": 0.23}, "net_spin_moment_μB_per_formula_unit": 9.0}, "list_of_orders": [{"order": "parallel spins", "energy_meV_per_magnetic_atom": 0}, {"order": "spins opposed in none of the Mn–Mn pairs at 5.94 Å and all at 5.97 Å", "energy_meV_per_magnetic_atom": 1.0}, {"order": "spins opposed in 2/3 of the Mn–Mn pairs at 5.94 Å and 2/3 at 5.97 Å", "energy_meV_per_magnetic_atom": 39}, {"order": "spins opposed in 2/3 of the Mn–Mn pairs at 5.94 Å and 1/3 at 5.97 Å", "energy_meV_per_magnetic_atom": 40}, {"order": "spins opposed in all of the Mn–Mn pairs at 5.94 Å and all at 5.97 Å", "energy_meV_per_magnetic_atom": 59}]}, "structure": {"cell": {"a": 6.435, "c": 9.317}, "sites": [["Cs", "1a", 0, 0, 0], ["Mn", "2d", "1/3", "2/3", 0.251], ["Sn", "1b", 0, 0, 0.5], ["Cl", "2d", "1/3", "2/3", 0.0057], ["Cl", "6g", -0.0203, 0.3167, 0.3328]], "relaxed_in": "r²SCAN+U+rVV10 (U = 1.7 eV on Mn)", "starting_structure": "a calculated one from the Alexandria database"}, "ground_state": {"method": "r²SCAN+U+rVV10", "program": "dft", "energy_above_hull_meV_per_atom": 133}, "notes_on_the_results": {"notes": ["By their coarse meshes of k-points, the list's energies can be several meV off.", "The magnetic order is undecided, since the lowest states are too close to rank with confidence. One of them has opposed spins and no net moment, and the values are for another.", "This is the lowest state found from 13 collinear starts. The list's distances and energies, per Mn, are from rougher runs with fewer k-points, on the structure relaxed from parallel spins. With the full k-points, and relaxed only where that promised a gain, the best other state lies 1.0 meV per Mn higher. The gap depends on the order: in r²SCAN+U+rVV10 and on the same k-points, another state, with opposed spins and no net moment, has a gap that is 0.22 eV wider. The list leaves out further states, from +98 up.", "The electrons with a U may settle in several states, and this is the lowest that a search found in this cell."]}}